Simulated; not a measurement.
{"formula": "C13H16N4O4S", "space_group": "P-1", "property": "orbital make-up of the electronic states", "method": {"name": "r²SCAN+rVV10, with Löwdin's projections of the states", "program": "our DFT code", "known_error": "In our tests on 61 crystals, our DFT code and VASP agreed within 0.05 eV on a centre and 1 point on a share nine times in ten, but another choice of orbitals often changes a share by 10 to 60% of itself, and typically moves a centre by 0.1 eV, or by 0.3 for an early metal's d and 0.7 for a metal's p."}, "notes": ["Our DFT code projects the states on free atoms' orbitals, made orthogonal by Löwdin's method, and our own script averages over energy, so counts and shares are approximate.", "A shell's centre is the mean energy of the middle 80% of its filled states, over all its element's atoms, and its marks are the means around their 10% and 90% points. Its count includes its share of the bonds, so a formally empty shell has one too.", "Energies are from the valence-band top, and states are counted down to −12 eV. A shell may have gaps between its marks, so its centre is a mean and needn't be a level. Weight in a distant band can pull a mark far out, and the centre too.", "The shares of the highest filled and the lowest empty state are means over any states that are degenerate with them. Those within 0.3 eV can differ, since a flatter band nearby can outweigh that state.", "The rest of the states lies in shells that aren't named, such as most elements' outer s, or in no orbital, as between the atoms."], "caution": "Some of these results are doubtful; see the notes after them.", "values": {"filled_shells": {"C 2p": {"electrons_per_atom": 2.7, "centre_eV": -5.32, "lower_mark_eV": -9.6, "upper_mark_eV": -1.7}, "H 1s": {"electrons_per_atom": 0.6, "centre_eV": -6.15, "lower_mark_eV": -10.2, "upper_mark_eV": -3.2}, "O 2p": {"electrons_per_atom": 4.6, "centre_eV": -4.02, "lower_mark_eV": -8.6, "upper_mark_eV": -1.2}, "N 2p": {"electrons_per_atom": 3.2, "centre_eV": -6.17, "lower_mark_eV": -10.2, "upper_mark_eV": -0.7}, "S 3p": {"electrons_per_atom": 4.4, "centre_eV": -1.43, "lower_mark_eV": -5.0, "upper_mark_eV": -0.4}}, "shares_within_0.3_eV_of_the_valence_band_top_percent": {"C 2p": 45, "N 2p": 25, "S 3p": 18, "O 2p": 7, "H 1s": 4, "the rest": 2}, "shares_within_0.3_eV_of_the_conduction_band_bottom_percent": {"O 2p": 41, "C 2p": 30, "N 2p": 25, "H 1s": 1, "the rest": 3}, "shares_of_the_highest_filled_state_percent": {"C 2p": 47, "N 2p": 26, "S 3p": 13, "O 2p": 8, "H 1s": 4, "the rest": 2}, "shares_of_the_lowest_empty_state_percent": {"O 2p": 41, "C 2p": 28, "N 2p": 26, "H 1s": 1, "the rest": 3}}, "structure": {"cell": {"a": 4.866, "b": 9.352, "c": 16.034, "alpha": 82.5, "beta": 81.92, "gamma": 85.89}, "sites": [["C", "2i", 0.0622, 0.3356, 0.29], ["C", "2i", 0.1276, 0.5353, 0.1681], ["C", "2i", 0.1803, 0.4801, 0.256], ["C", "2i", 0.2108, 0.3685, 0.4263], ["C", "2i", 0.226, 0.1939, 0.167], ["C", "2i", 0.2458, 0.2174, 0.2502], ["C", "2i", 0.3174, 0.6456, 0.0278], ["C", "2i", 0.3238, 0.5458, 0.3045], ["C", "2i", 0.4051, 0.0935, 0.1279], ["C", "2i", 0.3724, 0.9623, 0.7442], ["C", "2i", 0.4446, 0.1372, 0.2943], ["C", "2i", 0.445, 0.6898, 0.2839], ["C", "2i", 0.3946, 0.9818, 0.8273], ["H", "2i", 0.0694, 0.255, 0.1329], ["H", "2i", 0.0599, 0.7756, 0.5878], ["H", "2i", 0.2087, 0.7521, 0.0258], ["H", "2i", 0.1463, 0.6647, 0.7282], ["H", "2i", 0.2024, 0.5756, 0.9973], ["H", "2i", 0.1847, 1.0408, 0.5295], ["H", "2i", 0.2156, 0.0237, 0.7108], ["H", "2i", 0.3641, 0.7565, 0.3341], ["H", "2i", 0.3921, 0.0733, 0.0638], ["H", "2i", 0.359, 0.9087, 0.4963], ["H", "2i", 0.3911, 0.7437, 0.2239], ["H", "2i", 0.3286, 0.3211, 0.719], ["H", "2i", 0.5257, 0.655, -0.0067], ["H", "2i", 0.4607, 0.1514, 0.3593], ["H", "2i", 0.5366, 0.5734, 0.1327], ["H", "2i", 0.4736, 0.5302, 0.4209], ["O", "2i", 0.0142, 0.1431, 0.8302], ["O", "2i", 0.1054, 0.474, 0.8536], ["O", "2i", 0.2368, 0.9392, 0.5446], ["O", "2i", 0.2327, 0.1077, 0.9404], ["N", "2i", 0.0392, 0.3135, 0.3823], ["N", "2i", 0.2012, 0.0847, 0.8687], ["N", "2i", 0.3434, 0.5857, 0.1144], ["N", "2i", 0.3599, 0.4793, 0.3858], ["S", "2i", 0.2402, 0.3043, 0.5289]], "relaxed_in": "r²SCAN+rVV10", "starting_structure": "a measured one from the Crystallography Open Database"}, "ground_state": {"method": "r²SCAN+rVV10", "program": "our DFT code", "energy_above_hull_meV_per_atom": 258, "magnetic_order": "none"}, "notes_on_the_results": {"notes": ["What a shell has below the lowest energy that is counted, as in the 2s bands of N, O and F, is left out, so its count can be short. That limit may run through a band here, so the marks and centres of H 1s and N 2p may depend on it.", "The remaining notes are on the crystal's structure and ground state.", "The crystal's relaxation moved far from the starting structure.", "Its volume ends 6% smaller than in the measured structure from which it began. The calculation leaves out thermal and zero-point expansion.", "In our tests on crystals of molecules, so narrow a gap in r²SCAN+rVV10 was typically 25 to 40% narrower than HSE06's, which may itself be too narrow."]}, "run_times": {"this_property": ["Our DFT code, r²SCAN+rVV10 single point with density of states (76 atoms, 45 k-points, 288-point k-mesh for the density of states): 5.8 min on 16 vCPUs (Intel Xeon)."]}}